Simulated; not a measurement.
{"formula": "Ba4Y2Cu7O15", "space_group": "Cmmm", "property": "electric field gradients and quadrupole couplings", "method": {"name": "r²SCAN", "program": "dft", "known_error": "In our tests on 74 crystals, none a known magnet or with a U, 83 quadrupole couplings lay typically 10% from the measured ones, but small ones can be far off, and in four salts with nearly degenerate d orbitals Fe's Mössbauer splittings were mostly 1.6 to 3 times too large."}, "notes": ["The gradients are for atoms at rest. Vzz is the tensor's principal value of largest size. A coupling is the size of eQVzz/h, for the isotope's tabulated quadrupole moment Q (Stone, IAEA, INDC(NDS)-0833, 2021). A site's number counts its element's sites in the structure's order.", "The gradients are those of the magnetic state, whose order, uneven filling of the orbitals or slight distortion can give a site a gradient or an asymmetry that the structure's symmetry forbids. Where it makes a site's atoms differ, the largest is given. An NQR line leaves out the hyperfine field of that order, which would split it.", "The remaining notes are on the crystal's structure and ground state.", "Without a U, r²SCAN can turn an insulating oxide or halide with moments into a metal.", "r²SCAN can give a metal moments that are too large, or that the real one lacks, and can choose the wrong order."], "caution": "Some of these results are doubtful; see the notes after them.", "structure": {"cell": {"a": 3.86, "b": 50.387, "c": 3.837}, "sites": [["Ba", "4i", 0, 0.0419, 0], ["Ba", "4i", 0, 0.1881, 0], ["Y", "4i", 0, 0.1152, 0], ["Cu", "2c", 0.5, 0, 0.5], ["Cu", "4j", 0, 0.27, 0.5], ["Cu", "4j", 0, 0.3518, 0.5], ["Cu", "4j", 0, 0.4182, 0.5], ["O", "2d", 0, 0, 0.5], ["O", "4i", 0, 0.3563, 0], ["O", "4i", 0, 0.4128, 0], ["O", "4j", 0, 0.0873, 0.5], ["O", "4j", 0, 0.1438, 0.5], ["O", "4j", 0, 0.2329, 0.5], ["O", "4j", 0, 0.3061, 0.5], ["O", "4j", 0, 0.4632, 0.5]], "relaxed_in": "r²SCAN", "starting_structure": "a calculated one from the Materials Project"}, "values": {"sites": {"Ba1": {"Vzz_1e21_V_per_m2": 10.9, "asymmetry": 0.99, "isotope": "137Ba", "quadrupole_coupling_size_MHz": 62.1, "highest_NQR_line_MHz": 35.8}, "Ba2": {"Vzz_1e21_V_per_m2": 10.2, "asymmetry": 0.59, "isotope": "137Ba", "quadrupole_coupling_size_MHz": 58.3, "highest_NQR_line_MHz": 30.8}, "Y": {"Vzz_1e21_V_per_m2": -1.9, "asymmetry": 0.62}, "Cu1": {"Vzz_1e21_V_per_m2": 6.63, "asymmetry": 0.62, "Vzz_axis": "along a (towards a neighbouring O)", "isotope": "63Cu", "quadrupole_coupling_size_MHz": 35.3, "highest_NQR_line_MHz": 18.7}, "Cu2": {"Vzz_1e21_V_per_m2": 6.48, "asymmetry": 0.69, "Vzz_axis": "along a (towards a neighbouring O)", "isotope": "63Cu", "quadrupole_coupling_size_MHz": 34.5, "highest_NQR_line_MHz": 18.6}, "Cu3": {"Vzz_1e21_V_per_m2": -6.73, "asymmetry": 0.01, "Vzz_axis": "along b", "isotope": "63Cu", "quadrupole_coupling_size_MHz": 35.8, "highest_NQR_line_MHz": 17.9}, "Cu4": {"Vzz_1e21_V_per_m2": -8.06, "asymmetry": 0.01, "Vzz_axis": "along b", "isotope": "63Cu", "quadrupole_coupling_size_MHz": 42.9, "highest_NQR_line_MHz": 21.4}, "O1": {"Vzz_1e21_V_per_m2": 18.6, "asymmetry": 0.43, "isotope": "17O", "quadrupole_coupling_size_MHz": 11.5, "highest_NQR_line_MHz": 3.34}, "O2": {"Vzz_1e21_V_per_m2": 11.3, "asymmetry": 0.23, "isotope": "17O", "quadrupole_coupling_size_MHz": 6.99, "highest_NQR_line_MHz": 2.07}, "O3": {"Vzz_1e21_V_per_m2": 11.5, "asymmetry": 0.22, "isotope": "17O", "quadrupole_coupling_size_MHz": 7.14, "highest_NQR_line_MHz": 2.12}, "O4": {"Vzz_1e21_V_per_m2": 11.6, "asymmetry": 0.21, "isotope": "17O", "quadrupole_coupling_size_MHz": 7.18, "highest_NQR_line_MHz": 2.13}, "O5": {"Vzz_1e21_V_per_m2": 11.4, "asymmetry": 0.21, "isotope": "17O", "quadrupole_coupling_size_MHz": 7.06, "highest_NQR_line_MHz": 2.1}, "O6": {"Vzz_1e21_V_per_m2": 11.5, "asymmetry": 0.89, "isotope": "17O", "quadrupole_coupling_size_MHz": 7.1, "highest_NQR_line_MHz": 1.91}, "O7": {"Vzz_1e21_V_per_m2": 12.3, "asymmetry": 0.2, "isotope": "17O", "quadrupole_coupling_size_MHz": 7.59, "highest_NQR_line_MHz": 2.26}, "O8": {"Vzz_1e21_V_per_m2": 12.8, "asymmetry": 0.3, "isotope": "17O", "quadrupole_coupling_size_MHz": 7.93, "highest_NQR_line_MHz": 2.34}}}, "ground_state": {"method": "r²SCAN", "program": "dft", "energy_above_hull_meV_per_atom": 4, "magnetic_order": "antiferromagnetic"}, "notes_on_the_results": {"notes": ["By Löwdin's projections, Cu1's d orbitals hold 9.26 electrons, and dxy + dx²−y² − (dxz + dyz)/2 − dz² is +0.23, with z along the axis of Vzz; Cu3's d orbitals hold 9.31 electrons, and dxy + dx²−y² − (dxz + dyz)/2 − dz² is −0.46, with z along the axis of Vzz; Cu4's d orbitals hold 9.31 electrons, and dxy + dx²−y² − (dxz + dyz)/2 − dz² is −0.46, with z along the axis of Vzz. These counts move charge from anions to cations, so they compare only between sites with like neighbours, and to about 0.03 electron. A positive imbalance makes Vzz more positive, but uneven p orbitals, which aren't counted, often outweigh it.", "At Ba1, Ba2, Y, O1, O2, O3, O4, O5, O6, O7 and O8, a coarser mesh of k-points may change the gradient by up to a quarter, or by 0.04 × 10²¹ V/m² where it is small.", "Where the asymmetry is near 1, Vzz's sign and axis say little."]}, "run_times": {"this_property": ["r²SCAN single point with electric field gradients, 2 runs (56 atoms, spin-polarised): 3.5 min (72 k-points) and 4.4 min (144 k-points) on 16 vCPUs (Intel Xeon).", "r²SCAN single point (56 atoms, 162 k-points, spin-polarised): 6.8 min on 16 vCPUs (Intel Xeon).", "Together these used 3.9 vCPU-hours."]}}